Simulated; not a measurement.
{"material": "amorphous Hf₀.₇Ti₀.₃O₁.₄₅N₀.₃₆ on monolayer WSe₂", "family": "amorphous insulators on monolayer channels", "design": {"channel": "WSe2", "host": "Hf", "guest": "Ti", "share": 0.3, "nitrogen": 0.2}, "what": "one cell of amorphous Hf₀.₇Ti₀.₃O₁.₄₅N₀.₃₆", "formula": "Hf26Ti11N14O53", "method": "Quenched from the melt with the learned potential PET-MAD, which also gave the vibrations, and relaxed with its cell in r²SCAN (our DFT code). The gap with vibrations is from one snapshot, so its difference from the gap at rest is noisy. A gap is at Γ. It passes over one filled level for every 20 anions, and up to as many empty ones that are spread over fewer than ten atoms. The optical permittivity is from r²SCAN in VASP.", "check_against_measurements": {"summary": "This method failed its check, against 20 barriers for holes by photoemission on MoS₂ and WS₂ of one or more layers. A change of insulator was 1.31 eV off (root mean square), where 0.5 was allowed and predicting no change gives 1.28. The values were 1.0 eV off, and the worst, one each of TiO₂ and ZnO, 2.5 eV. Three changes of channel on silica were 0.95 eV off, against 0.57. Six conduction edges by internal photoemission were from 0.4 eV too low to 1.4 eV too high. These figures are from before hydrogen was tethered to the anions in the melt. The channel's gap, which the barrier for electrons subtracts, is unchecked, as are the density, the permittivity and the bonds.", "properties": {}}, "caveats": ["By our own rule, a cell is partly crystallised if its cations' strongest Bragg peak is over half a perfect crystal's. Glassy ones have 0.15 to 0.4 of it, and some lie between.", "The hybrid's gaps of these glasses can miss those of real films by about 2 eV either way. Silica's is 9.9 eV against a measured 8.9 (Afanas'ev and Stesmans, 2000)."], "quench_ps": 14.1, "partly_crystallised": false, "density_g_cm3": 7.457, "optical_permittivity_zz": 4.846, "gap_ev": {"r2scan": 2.944, "hse06": 3.771, "dielectric_dependent_pbe0": 4.163, "dielectric_dependent_pbe0_with_vibrations": 4.114}, "cations": {"Hf": {"anions_around": 6.308, "median_bond_angstrom": 2.128}, "Ti": {"anions_around": 5.273, "median_bond_angstrom": 1.947}}, "largest_force_left_ev_angstrom": 0.051, "structure_from_learned_potential": {"lattice_angstrom": [[11.197, 0.0, 0.0], [0.0, 11.197, 0.0], [0.0, 0.0, 11.197]], "sites_fractional": [["O", 0.3905, 0.2372, 0.7805], ["Hf", 0.4076, 0.3178, 0.4956], ["Hf", 0.1377, 0.2497, 0.6007], ["Hf", 0.6956, 0.1516, 0.8586], ["O", 0.167, 0.5478, 0.0071], ["O", 0.2424, 0.1123, 0.6346], ["O", 0.7721, 0.1364, 0.4829], ["Hf", 0.9495, 0.1732, 0.1028], ["Hf", 0.9575, 0.3525, 0.8681], ["Ti", 0.1663, 0.4028, 0.369], ["O", 0.5619, 0.7236, 0.68], ["N", 0.6787, 0.277, 0.7259], ["Hf", 0.9128, 0.5084, 0.5628], ["Hf", 0.2146, 0.7062, 0.0813], ["O", 0.131, 0.1698, 0.0884], ["O", 0.7922, 0.4903, 0.1201], ["O", 0.2835, 0.376, 0.6324], ["O", 0.562, 0.9704, 0.6203], ["Hf", 0.3125, 0.4046, 0.809], ["O", 0.9995, 0.2276, 0.7157], ["Hf", 0.4248, 0.1794, 0.9507], ["Hf", 0.8779, 0.9218, 0.8275], ["O", 0.5229, 0.0605, 0.8338], ["O", 0.2755, 0.8824, 0.0982], ["N", 0.3582, 0.6625, 0.5783], ["Ti", 0.904, 0.2284, 0.3725], ["O", 0.3497, 0.3403, 0.9879], ["Ti", 0.7954, 0.596, 0.9893], ["O", 0.8738, 0.4074, 0.712], ["Hf", 0.6964, 0.7256, 0.5602], ["N", 0.0902, 0.4392, 0.5209], ["O", 0.011, 0.8834, 0.714], ["Ti", 0.4208, 0.3316, 0.1882], ["N", 0.5957, 0.6651, 0.414], ["O", 0.0202, 0.1442, 0.4893], ["N", 0.5296, 0.772, 0.9146], ["O", 0.5149, 0.0195, 0.3393], ["Hf", 0.9557, 0.8333, 0.0892], ["O", 0.3741, 0.6319, 0.11], ["O", 0.231, 0.5735, 0.7513], ["N", 0.0322, 0.3126, 0.3162], ["Ti", 0.0138, 0.768, 0.6025], ["Hf", 0.596, 0.8807, 0.7735], ["O", 0.9437, 0.9955, 0.0119], ["O", 0.6738, 0.9144, 0.1877], ["O", 0.1234, 0.6804, 0.4989], ["Hf", 0.8337, 0.23, 0.6358], ["O", 0.7098, 0.8738, 0.4387], ["O", 0.7072, 0.9588, 0.9071], ["Hf", 0.6895, 0.7588, 0.2805], ["O", 0.0901, 0.7784, 0.2053], ["N", 0.9949, 0.3544, 0.066], ["Ti", 0.5532, 0.053, 0.1888], ["N", 0.9284, 0.5381, 0.9118], ["O", 0.3178, 0.4949, 0.4315], ["O", 0.6493, 0.1766, 0.1818], ["O", 0.4844, 0.1644, 0.5428], ["N", 0.4621, 0.5236, 0.8286], ["O", 0.8294, 0.2845, 0.2258], ["Hf", 0.6288, 0.4554, 0.7308], ["N", 0.0523, 0.7517, 0.9636], ["O", 0.6812, 0.5185, 0.9045], ["O", 0.5885, 0.2502, 0.9666], ["O", 0.8607, 0.3426, 0.491], ["O", 0.0113, 0.6314, 0.6969], ["Hf", 0.5126, 0.5874, 0.0141], ["Hf", 0.4073, 0.0767, 0.6824], ["Hf", 0.9417, 0.4443, 0.2209], ["Ti", 0.2184, 0.5558, 0.5787], ["N", 0.6379, 0.6878, 0.1136], ["O", 0.1911, 0.0242, 0.3079], ["Hf", 0.6293, 0.0327, 0.4717], ["Ti", 0.4592, 0.584, 0.4804], ["O", 0.3904, 0.8932, 0.7538], ["Hf", 0.7019, 0.3238, 0.0906], ["O", 0.8658, 0.751, 0.2399], ["Hf", 0.3921, 0.6841, 0.7597], ["O", 0.2951, 0.0552, 0.9472], ["O", 0.0937, 0.5468, 0.2625], ["O", 0.0192, 0.8699, 0.4409], ["Hf", 0.2542, 0.0567, 0.1446], ["O", 0.9435, 0.0759, 0.2708], ["O", 0.2873, 0.7402, 0.9076], ["Hf", 0.1711, 0.3695, 0.0454], ["N", 0.1388, 0.3659, 0.8598], ["O", 0.2669, 0.3801, 0.2088], ["O", 0.8248, 0.0732, 0.747], ["O", 0.8956, 0.5451, 0.3727], ["O", 0.2428, 0.2662, 0.435], ["O", 0.4808, 0.3331, 0.3355], ["Ti", 0.6407, 0.8366, 0.0326], ["O", 0.8135, 0.7761, 0.9826], ["O", 0.5144, 0.4501, 0.5762], ["O", 0.765, 0.8298, 0.717], ["Hf", 0.0089, 0.6921, 0.3483], ["Ti", 0.0526, 0.0177, 0.3843], ["Hf", 0.3751, 0.8934, 0.9407], ["N", 0.8254, 0.2314, 0.9684], ["N", 0.4062, 0.1606, 0.1482], ["O", 0.5438, 0.4275, 0.1133], ["O", 0.5062, 0.9617, 0.0526], ["O", 0.732, 0.5566, 0.6212], ["O", 0.8832, 0.7047, 0.5213], ["Ti", 0.071, 0.613, 0.8717]]}, "structure_after_r2scan": {"lattice_angstrom": [[11.324, 0.019, 0.111], [0.019, 10.782, -0.2], [0.111, -0.2, 11.334]], "sites_fractional": [["O", 0.3624, 0.1926, 0.7905], ["Hf", 0.4142, 0.312, 0.4941], ["Hf", 0.1451, 0.2168, 0.5844], ["Hf", 0.6956, 0.164, 0.853], ["O", 0.1711, 0.5585, 0.0162], ["O", 0.238, 0.0659, 0.612], ["O", 0.7661, 0.1358, 0.49], ["Hf", 0.9508, 0.184, 0.0927], ["Hf", 0.9711, 0.3611, 0.8626], ["Ti", 0.1817, 0.3903, 0.3734], ["O", 0.5614, 0.6916, 0.6809], ["N", 0.6824, 0.2916, 0.725], ["Hf", 0.9237, 0.5108, 0.566], ["Hf", 0.1756, 0.7077, 0.1342], ["O", 0.1344, 0.1731, 0.091], ["O", 0.796, 0.5012, 0.112], ["O", 0.2923, 0.3231, 0.6307], ["O", 0.5592, 0.9366, 0.6085], ["Hf", 0.316, 0.3803, 0.8027], ["O", 0.0096, 0.2214, 0.6994], ["Hf", 0.4287, 0.1507, 0.9503], ["Hf", 0.8672, 0.9253, 0.8353], ["O", 0.5351, 0.0664, 0.8095], ["O", 0.2658, 0.8721, 0.1304], ["N", 0.3448, 0.6829, 0.5767], ["Ti", 0.9186, 0.2329, 0.3642], ["O", 0.3543, 0.3207, 0.9873], ["Ti", 0.8112, 0.6021, 0.9775], ["O", 0.8896, 0.4106, 0.7081], ["Hf", 0.6968, 0.7269, 0.5634], ["N", 0.1018, 0.4295, 0.5173], ["O", 0.011, 0.8673, 0.7448], ["Ti", 0.4256, 0.3342, 0.1865], ["N", 0.5837, 0.6789, 0.4178], ["O", 0.023, 0.1382, 0.4603], ["N", 0.5258, 0.7627, 0.9126], ["O", 0.5539, 0.9643, 0.3218], ["Hf", 0.9149, 0.8732, 0.1232], ["O", 0.3619, 0.6719, 0.0708], ["O", 0.2482, 0.544, 0.7322], ["N", 0.0382, 0.3233, 0.3003], ["Ti", 0.0236, 0.7797, 0.6074], ["Hf", 0.5879, 0.8773, 0.7791], ["O", 0.9311, 0.008, 0.9995], ["O", 0.7173, 0.9355, 0.1571], ["O", 0.1203, 0.6883, 0.4804], ["Hf", 0.8375, 0.2323, 0.6334], ["O", 0.7307, 0.8726, 0.446], ["O", 0.6991, 0.9651, 0.9036], ["Hf", 0.6612, 0.7878, 0.2894], ["O", 0.0535, 0.8405, 0.2426], ["N", 0.0015, 0.367, 0.0589], ["Ti", 0.5584, 0.0583, 0.1861], ["N", 0.9445, 0.5542, 0.8984], ["O", 0.3174, 0.4929, 0.4382], ["O", 0.6413, 0.1944, 0.2034], ["O", 0.4827, 0.1458, 0.5346], ["N", 0.4597, 0.5103, 0.8322], ["O", 0.837, 0.289, 0.2175], ["Hf", 0.6243, 0.4746, 0.7278], ["N", 0.0448, 0.7595, 0.0205], ["O", 0.6863, 0.5384, 0.8958], ["O", 0.588, 0.2301, 0.985], ["O", 0.874, 0.3396, 0.4878], ["O", 0.0496, 0.626, 0.6752], ["Hf", 0.5102, 0.5919, 0.0071], ["Hf", 0.3981, 0.0482, 0.6737], ["Hf", 0.9426, 0.4601, 0.2133], ["Ti", 0.2023, 0.5706, 0.5735], ["N", 0.6175, 0.7066, 0.1242], ["O", 0.2004, 0.0258, 0.3188], ["Hf", 0.6297, 0.0271, 0.476], ["Ti", 0.4532, 0.595, 0.4881], ["O", 0.3961, 0.8835, 0.7672], ["Hf", 0.7025, 0.3288, 0.095], ["O", 0.8403, 0.7549, 0.251], ["Hf", 0.3841, 0.6736, 0.7528], ["O", 0.2999, 0.0254, 0.9715], ["O", 0.0766, 0.5954, 0.2423], ["O", 0.0101, 0.8848, 0.4691], ["Hf", 0.2534, 0.0584, 0.1524], ["O", 0.9451, 0.0596, 0.2428], ["O", 0.2496, 0.7415, 0.8733], ["Hf", 0.1781, 0.3652, 0.045], ["N", 0.1486, 0.3572, 0.8666], ["O", 0.2747, 0.3979, 0.2061], ["O", 0.8269, 0.0785, 0.7469], ["O", 0.9009, 0.545, 0.3785], ["O", 0.2522, 0.2512, 0.4212], ["O", 0.4792, 0.3403, 0.333], ["Ti", 0.644, 0.8403, 0.032], ["O", 0.8129, 0.7828, 0.9819], ["O", 0.5069, 0.4534, 0.5765], ["O", 0.7562, 0.825, 0.7204], ["Hf", 0.9789, 0.7143, 0.3631], ["Ti", 0.0539, 0.996, 0.3572], ["Hf", 0.3617, 0.846, 0.971], ["N", 0.8242, 0.2486, 0.9657], ["N", 0.4088, 0.1539, 0.1603], ["O", 0.543, 0.4357, 0.1111], ["O", 0.5103, 0.9653, 0.0503], ["O", 0.7392, 0.5505, 0.6058], ["O", 0.889, 0.7089, 0.5392], ["Ti", 0.0924, 0.6471, 0.9018]]}, "run_times": ["r²SCAN and HSE06 on the channel in our DFT code, 2 runs (3 to 12 atoms): 24 to 45 s each on 16 vCPUs (AMD EPYC, Intel Xeon).", "melt, quench and vibrations of the glass with PET-MAD, 6 runs (104 atoms): 2,166 to 2,610 s each on 4 vCPUs (AMD EPYC).", "r²SCAN relaxation of the glass in our DFT code, 6 runs (104 atoms): 320 to 1,186 s each on 16 vCPUs (AMD EPYC, Intel Xeon).", "levels of the glass in our DFT code, once with HSE06 and twice with dielectric-dependent PBE0, 6 runs (104 atoms): 427 to 773 s each on 16 vCPUs (AMD EPYC, Intel Xeon).", "melt and quench of the film with PET-MAD, 16 runs (133 atoms): 2,144 to 3,457 s each on 4 vCPUs (AMD EPYC).", "relaxation of the sheet on the film with PET-MAD and D3, 16 runs (169 atoms): 366 to 717 s each on 4 vCPUs (AMD EPYC).", "r²SCAN+rVV10 relaxation of the stack in our DFT code, 16 runs (169 atoms): 132 to 255 s each on 16 vCPUs (AMD EPYC, Intel Xeon)."]}